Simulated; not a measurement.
{"formula": "Ba2CuAuSb2", "space_group": "P-6m2", "property": "orbital make-up of the electronic states", "method": {"name": "r²SCAN+rVV10, with Löwdin's projections of the states", "program": "our DFT code", "known_error": "In our tests on 61 crystals, our DFT code and VASP agreed within 0.05 eV on a centre and 1 point on a share nine times in ten, but another choice of orbitals often changes a share by 10 to 60% of itself, and typically moves a centre by 0.1 eV, or by 0.3 for an early metal's d and 0.7 for a metal's p."}, "notes": ["Our DFT code projects the states on free atoms' orbitals, made orthogonal by Löwdin's method, and our own script averages over energy, so counts and shares are approximate.", "A shell's centre is the mean energy of the middle 80% of its filled states, over all its element's atoms, and its marks are the means around their 10% and 90% points. Its count includes its share of the bonds, so a formally empty shell has one too.", "Energies are from the Fermi level, and states are counted down to −12 eV, or −17 for Ba 5p, Sb 5s and Sb 5p. A shell may have gaps between its marks, so its centre is a mean and needn't be a level. Weight in a distant band can pull a mark far out, and the centre too.", "Densities of states are of both spins, and are converged to about 5%, except beside narrow peaks and in dips. Those at the Fermi level are averaged over about 0.1 eV, so beside a steep edge they take in its tail.", "The rest of the states lies in shells that aren't named, such as most elements' outer s, or in no orbital, as between the atoms. Most metals' empty p shells aren't projected on, so their neighbours' counts and shares take in part of that weight.", "The empty d shell of Ba is projected on for the shares, and not for the counts.", "The d shell of Ba is wide enough to take in part of the neighbours' states, so its weight at the Fermi level can be too high.", "These states are calculated without spin–orbit coupling, which would split Au 5d, Ba 5p and Sb 5p."], "caution": "The crystal's structure or ground state is in some doubt; see the notes after the results.", "values": {"filled_shells": {"Ba 5p": {"electrons_per_atom": 6.0, "centre_eV": -14.16, "lower_mark_eV": -14.3, "upper_mark_eV": -13.7}, "Cu 3d": {"electrons_per_atom": 9.9, "centre_eV": -3.07, "lower_mark_eV": -3.6, "upper_mark_eV": -2.3}, "Au 5d": {"electrons_per_atom": 9.8, "centre_eV": -5.18, "lower_mark_eV": -6.1, "upper_mark_eV": -4.0}, "Sb 5s": {"electrons_per_atom": 1.7, "centre_eV": -9.73, "lower_mark_eV": -10.7, "upper_mark_eV": -6.1}, "Sb 5p": {"electrons_per_atom": 4.5, "centre_eV": -2.73, "lower_mark_eV": -5.6, "upper_mark_eV": -1.3}}, "states_at_the_fermi_level_per_eV_per_atom": 0.047, "mean_states_per_eV_per_atom_in_ranges_from_the_fermi_level": {"−1.5 to 0 eV": 0.24, "−0.3 to 0 eV": 0.03, "0 to 0.3 eV": 0.22, "0 to 1.5 eV": 0.46}, "shares_at_the_fermi_level_percent": {"Ba 5d": 66, "Sb 5p": 14, "Au 5d": 2, "Cu 3d": 1, "the rest": 16}, "states_at_the_fermi_level_per_eV_per_atom_of_its_element": {"Ba 5d": 0.093, "Cu 3d": 0.003, "Au 5d": 0.006, "Sb 5s": 0.001, "Sb 5p": 0.02}}, "structure": {"cell": {"a": 4.691, "c": 9.384}, "sites": [["Ba", "2g", 0, 0, 0.2487], ["Cu", "1c", "1/3", "2/3", 0], ["Au", "1f", "2/3", "1/3", 0.5], ["Sb", "1d", "1/3", "2/3", 0.5], ["Sb", "1e", "2/3", "1/3", 0]], "relaxed_in": "r²SCAN+rVV10", "starting_structure": "a calculated one from the Open Quantum Materials Database"}, "ground_state": {"method": "r²SCAN+rVV10", "program": "our DFT code", "energy_above_hull_meV_per_atom": 11, "magnetic_order": "none"}, "notes_on_the_results": {"notes": ["Within 1.5 eV of the Fermi level the density of states, per eV and atom and averaged over about 0.1 eV, is highest (1.53) at the lower end of that range. Within 1.5 eV of the Fermi level it is lowest (0.026) at −0.10 eV.", "The remaining notes are on the crystal's structure and ground state.", "The crystal's relaxation began in space group P3m1 with 6 atoms in the primitive cell, and ended within 0.03 Å of the higher symmetry of space group P-6m2.", "The ground state's bands, in r²SCAN+rVV10, touch or overlap only slightly, and that functional can close a real gap.", "Spin–orbit coupling takes the ground state's density of states at the Fermi level from 0.05 to 0.02 per eV per atom."]}, "run_times": {"this_property": ["Our DFT code, r²SCAN+rVV10 single point with density of states, 2 runs (6 atoms, 324 k-points, 1,792-point k-mesh for the density of states): 24 to 28 s each on 16 vCPUs (AMD EPYC).", "Of these, the runs added for the analysis of the shells (methods run: r²SCAN+rVV10) used 6.4 vCPU-minutes.", "Of these, the runs added for the analysis of the Fermi level (methods run: r²SCAN+rVV10) used 7.5 vCPU-minutes.", "A calculation may also rest on runs that weren't added for it."]}}